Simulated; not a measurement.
{"formula": "SrPd2Ge2", "space_group": "I4/mmm", "property": "orbital make-up of the electronic states", "method": {"name": "r²SCAN, with Löwdin's projections of the states", "program": "our DFT code", "known_error": "In our tests on 61 crystals, our DFT code and VASP agreed within 0.05 eV on a centre and 1 point on a share nine times in ten, but another choice of orbitals often changes a share by 10 to 60% of itself, and typically moves a centre by 0.1 eV, or by 0.3 for an early metal's d and 0.7 for a metal's p."}, "notes": ["Our DFT code projects the states on free atoms' orbitals, made orthogonal by Löwdin's method, and our own script averages over energy, so counts and shares are approximate.", "A shell's centre is the mean energy of the middle 80% of its filled states, over all its element's atoms, and its marks are the means around their 10% and 90% points. Its count includes its share of the bonds, so a formally empty shell has one too.", "Energies are from the Fermi level, and states are counted down to −12 eV, or −17 for Ge 4s and Ge 4p. A shell may have gaps between its marks, so its centre is a mean and needn't be a level. Weight in a distant band can pull a mark far out, and the centre too.", "Densities of states are of both spins, and are converged to about 5%, except beside narrow peaks and in dips. Those at the Fermi level are averaged over about 0.1 eV, so beside a steep edge they take in its tail.", "The rest of the states lies in shells that aren't named, such as most elements' outer s, or in no orbital, as between the atoms. Most metals' empty p shells aren't projected on, so their neighbours' counts and shares take in part of that weight.", "The empty d shell of Sr is projected on for the shares, and not for the counts.", "The d shell of Sr is wide enough to take in part of the neighbours' states, so its weight at the Fermi level can be too high."], "structure": {"cell": {"a": 4.41, "c": 10.235}, "sites": [["Sr", "2a", 0, 0, 0], ["Pd", "4d", 0, 0.5, 0.25], ["Ge", "4e", 0, 0, 0.3701]], "relaxed_in": "r²SCAN", "starting_structure": "a calculated one from the Materials Project"}, "values": {"filled_shells": {"Pd 4d": {"electrons_per_atom": 9.3, "centre_eV": -3.46, "lower_mark_eV": -4.9, "upper_mark_eV": -1.9}, "Ge 4s": {"electrons_per_atom": 1.5, "centre_eV": -8.79, "lower_mark_eV": -10.3, "upper_mark_eV": -2.8}, "Ge 4p": {"electrons_per_atom": 3.0, "centre_eV": -3.07, "lower_mark_eV": -5.6, "upper_mark_eV": -0.5}}, "states_at_the_fermi_level_per_eV_per_atom": 0.53, "mean_states_per_eV_per_atom_in_ranges_from_the_fermi_level": {"−1.5 to 0 eV": 0.54, "−0.3 to 0 eV": 0.53, "0 to 0.3 eV": 0.52, "0 to 1.5 eV": 0.37}, "shares_at_the_fermi_level_percent": {"Ge 4p": 42, "Pd 4d": 28, "Sr 4d": 19, "Ge 4s": 4, "the rest": 7}, "states_at_the_fermi_level_per_eV_per_atom_of_its_element": {"Sr 4d": 0.5, "Pd 4d": 0.38, "Ge 4s": 0.052, "Ge 4p": 0.56}}, "ground_state": {"method": "r²SCAN", "program": "our DFT code", "energy_above_hull_meV_per_atom": 0, "magnetic_order": "none"}, "notes_on_the_results": {"notes": ["Within 1.5 eV of the Fermi level the density of states, per eV and atom and averaged over about 0.1 eV, is highest (0.63) at −0.80 eV. It stays above half of that from −1.43 to +0.83 eV. Within 1.5 eV of the Fermi level it is lowest (0.22) at the lower end of that range."]}, "run_times": {"this_property": ["Our DFT code, r²SCAN single point with density of states, 2 runs (5 atoms, 9×9×9 k-mesh, 16×16×16 k-mesh for the density of states): 22 to 29 s each on 4 vCPUs.", "Of these, the runs added for the analysis of the shells used 1.9 vCPU-minutes.", "Of these, the runs added for the analysis of the Fermi level used 88 vCPU-seconds."]}}